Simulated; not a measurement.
{"material": "amorphous Zn₅₁Ga₃₀Si₁₉ oxide", "family": "amorphous oxide semiconductors", "design": {"base": "Zn", "second": "Si", "second_percent": 19, "third": "Ga", "third_percent": 30, "fourth": null, "fourth_percent": 0}, "nominal_atomic_percent": {"Ga": 12.82, "O": 57.26, "Si": 8.12, "Zn": 21.79}, "method": "One cell of this glass, which learned potentials quenched from the melt and DFT then relaxed. One cell's values scatter about the glass's. Springs kept the hot anions from pairing. So fast a quench leaves more disorder than a real glass has, and the composition may really crystallise or unmix. VASP then calculated the cells in r²SCAN+rVV10 at one k-point, without spin. A cell counts as relaxed if no force is over 0.15 eV/Å. A learned potential proposes how the ions follow a strain or a field, and directions in which it slides are pinned. That can leave one cell's modulus a fifth too high. The moduli are Voigt's averages, an upper bound. Neighbours are counted within 1.32 times the cation's usual distance to its three nearest anions, and their means are over the cations. The mean bond length averages each kind of bond's median. The formation energy is from the elements' crystals and molecules, whose runs had their own cutoff and k-meshes, with no correction. The electrons' responses are plain r²SCAN's. The spectrum is of independent electrons on a finer mesh, with the empty bands raised by HSE06's shift. Tauc's line is fitted where α is 30,000 to 200,000 per cm, and no gap is given where it ends well below the cells' lowest transitions. The index is at 633 nm, from ε∞ in a finite field, with that spectrum's dispersion.", "check_against_measurements": {"summary": "Against measurements on dense films and bulk glasses of oxides and oxynitrides, this method's mean error, and its root-mean-square error in a change, were: density 1% low and 5% (45 cases); Young's modulus 18% low and 21% (29 cases); index 1% high and 3% (34 cases); dielectric constant κ 3% low and 37% (76 cases); Tauc gap 13% low and 23% (31 cases, and 1 with no value). Over amorphous materials of all sorts, they were 1% high and 2% for 50 bond lengths, and 1% high and 13% for 53 coordination numbers. No formation energy or thermal conductivity was compared.", "properties": {"density": {"bar": "met", "least_change_taken_as_resolved": "12%"}, "Young's modulus": {"bar": "missed, with an error in a change of 21% (23% among films), against a bar of 11% and 64% for predicting no change", "least_change_taken_as_resolved": "26%"}, "refractive index": {"bar": "missed, with an error in a change of 4.1% among films, against a bar of 3.5% and 19% for predicting no change", "least_change_taken_as_resolved": "7%"}, "dielectric constant κ": {"bar": "missed, with an error in a change of 37% (45% among films), against a bar of 15% and 90% for predicting no change", "least_change_taken_as_resolved": "57%"}, "mean bond length": {"bar": "missed, with an error in a change of 2.7% among films, against a bar of 2% and 22% for predicting no change", "least_change_taken_as_resolved": "4%"}, "mean coordination number": {"bar": "missed, with an error in a change of 13% (15% among films), against a bar of 10% and 69% for predicting no change", "least_change_taken_as_resolved": "17%"}}}, "atoms_in_the_cell": {"Ga": 12, "O": 55, "Si": 8, "Zn": 21}, "density_g_per_cm3": 4.5, "youngs_modulus_gpa": 70.129, "mean_coordination": 4.171, "mean_bond_length_angstrom": 1.889, "formation_energy_ev_per_atom": -2.019, "bulk_modulus_gpa": 70.949, "shear_modulus_gpa": 26.26, "failures": [], "structure_from_the_learned_potential": {"cubic_cell_side_angstrom": 10.762, "positions_angstrom": {"Ga": [[2.253, 5.213, 8.73], [0.36, 0.832, 9.799], [5.431, 6.969, 2.953], [10.07, 8.672, 8.548], [8.632, 7.549, 0.663], [7.622, 4.856, 7.242], [1.437, 9.794, 1.105], [1.481, 4.432, 2.669], [3.002, 6.109, 6.223], [3.204, 2.09, 8.619], [5.273, 10.755, 8.344], [0.023, 0.729, 6.691]], "O": [[4.888, 1.904, 1.845], [7.539, 8.977, 5.385], [9.695, 2.255, 3.529], [0.936, 6.107, 2.172], [10.001, 10.424, 3.502], [0.019, 0.182, 0.729], [9.014, 8.302, 2.383], [2.129, 1.44, 10.004], [4.913, 7.691, 10.089], [6.199, 4.984, 8.396], [3.336, 6.725, 8.004], [7.614, 0.669, 3.205], [0.136, 2.505, 7.197], [5.895, 7.975, 7.066], [6.393, 9.819, 9.383], [8.16, 6.606, 6.805], [9.863, 2.118, 9.609], [0.918, 8.752, 2.557], [3.565, 10.034, 8.13], [4.287, 4.752, 5.896], [3.472, 3.809, 9.287], [0.31, 7.721, 7.36], [1.77, 4.963, 6.966], [10.417, 8.068, 4.712], [1.269, 10.64, 5.631], [1.731, 4.348, 4.456], [3.089, 2.129, 3.859], [3.728, 7.413, 2.314], [6.631, 3.573, 0.325], [0.75, 3.278, 1.463], [9.129, 0.802, 5.683], [4.852, 1.543, 9.373], [9.993, 7.877, 10.244], [7.621, 4.0, 2.532], [8.302, 5.786, 0.664], [5.829, 8.73, 3.328], [5.952, 6.105, 4.42], [1.854, 8.644, 10.54], [0.71, 4.151, 9.266], [4.871, 9.919, 0.775], [2.356, 5.814, 10.503], [2.694, 0.016, 1.986], [6.966, 4.054, 5.68], [9.72, 4.96, 5.284], [3.825, 10.025, 4.646], [3.028, 1.87, 6.852], [2.522, 7.442, 5.133], [3.254, 4.034, 1.95], [9.045, 4.173, 8.082], [5.893, 0.236, 6.658], [0.002, 10.488, 8.32], [7.091, 8.556, 0.77], [5.799, 5.833, 1.507], [5.216, 3.58, 3.768], [8.415, 9.027, 7.749]], "Si": [[7.109, 4.854, 1.201], [10.24, 8.811, 3.317], [9.042, 0.863, 4.018], [4.054, 2.909, 2.817], [7.478, 8.073, 6.747], [5.627, 4.63, 4.95], [5.814, 8.989, 10.613], [10.265, 3.299, 8.584]], "Zn": [[3.272, 10.753, 6.359], [0.906, 6.954, 0.38], [3.966, 0.85, 0.443], [7.724, 10.636, 6.597], [2.032, 7.18, 3.306], [1.195, 8.665, 5.887], [6.772, 2.258, 2.131], [3.098, 8.435, 9.084], [4.132, 9.465, 2.598], [10.004, 6.664, 6.044], [2.358, 0.366, 3.901], [5.518, 3.569, 9.535], [0.447, 4.009, 5.874], [5.522, 9.335, 5.312], [2.993, 3.231, 5.515], [3.96, 6.39, 0.626], [7.403, 9.5, 2.64], [8.671, 4.152, 4.053], [10.577, 1.753, 1.838], [5.302, 6.656, 8.351], [2.001, 3.612, 0.058]]}}, "structure_relaxed_by_dft": {"cubic_cell_side_angstrom": 10.694, "positions_angstrom": {"Ga": [[2.247, 5.196, 8.677], [0.37, 0.81, 9.759], [5.408, 6.911, 2.929], [10.04, 8.617, 8.511], [8.578, 7.486, 0.692], [7.642, 4.809, 7.116], [1.403, 9.719, 1.1], [1.379, 4.393, 2.629], [3.002, 6.077, 6.173], [3.185, 2.099, 8.557], [5.266, 0.01, 8.29], [0.047, 0.737, 6.664]], "O": [[4.817, 1.866, 1.815], [7.552, 8.979, 5.303], [9.652, 2.252, 3.514], [0.842, 6.08, 2.153], [9.926, 10.338, 3.524], [10.642, 0.135, 0.732], [8.955, 8.197, 2.425], [2.135, 1.436, 9.971], [4.927, 7.639, 9.989], [6.176, 4.95, 8.253], [3.339, 6.694, 7.944], [7.555, 0.677, 3.208], [0.118, 2.499, 7.21], [5.869, 7.99, 6.966], [6.412, 9.789, 9.331], [8.124, 6.6, 6.771], [9.791, 2.093, 9.617], [0.927, 8.695, 2.577], [3.552, 9.99, 8.073], [4.267, 4.713, 5.818], [3.476, 3.812, 9.222], [0.381, 7.64, 7.36], [1.771, 4.91, 6.907], [10.385, 7.976, 4.731], [1.258, 10.571, 5.581], [1.632, 4.363, 4.419], [3.014, 2.138, 3.837], [3.705, 7.344, 2.284], [6.603, 3.511, 0.303], [0.678, 3.245, 1.409], [9.081, 0.861, 5.676], [4.847, 1.563, 9.286], [9.929, 7.826, 10.198], [7.603, 3.945, 2.509], [8.291, 5.715, 0.638], [5.771, 8.672, 3.326], [6.0, 6.042, 4.382], [1.828, 8.605, 10.44], [0.716, 4.137, 9.243], [4.802, 9.848, 0.737], [2.349, 5.796, 10.449], [2.642, 0.039, 1.97], [6.929, 3.932, 5.604], [9.517, 4.851, 5.433], [3.794, 10.0, 4.583], [2.938, 1.868, 6.799], [2.561, 7.421, 5.08], [3.178, 4.005, 1.909], [8.956, 4.163, 8.149], [5.855, 0.278, 6.584], [0.045, 10.414, 8.27], [7.044, 8.506, 0.804], [5.781, 5.773, 1.477], [5.177, 3.555, 3.686], [8.402, 9.012, 7.679]], "Si": [[7.094, 4.788, 1.177], [10.186, 8.727, 3.341], [8.986, 0.868, 4.017], [3.988, 2.881, 2.776], [7.464, 8.068, 6.662], [5.612, 4.569, 4.888], [5.799, 8.942, 10.54], [10.188, 3.286, 8.602]], "Zn": [[3.284, 0.018, 6.295], [0.876, 6.905, 0.364], [3.891, 0.843, 0.413], [7.693, 10.623, 6.587], [2.02, 7.095, 3.276], [1.241, 8.609, 5.882], [6.696, 2.223, 2.122], [3.079, 8.385, 9.006], [4.092, 9.426, 2.576], [9.989, 6.592, 6.054], [2.268, 0.369, 3.867], [5.528, 3.55, 9.421], [0.409, 3.957, 5.863], [5.485, 9.304, 5.264], [2.926, 3.243, 5.48], [3.971, 6.351, 0.589], [7.376, 9.427, 2.708], [8.593, 4.067, 4.067], [10.398, 1.743, 1.76], [5.316, 6.636, 8.254], [2.025, 3.604, 0.084]]}}, "run_times": ["melt and quench on the learned potential PET-MAD-S 1.6 (with VASP's single points, to correct its pressure), 6 runs (96 to 103 atoms): 2,240 to 3,773 s each on 16 vCPUs (AMD EPYC, Intel Xeon).", "r²SCAN+rVV10 relaxation in VASP, 6 runs (96 to 103 atoms): 654 to 2,949 s each on 16 vCPUs (AMD EPYC, Intel Xeon).", "r²SCAN response to a field in VASP, 4 runs (96 to 103 atoms): 1,914 to 2,671 s each on 16 vCPUs (AMD EPYC, Intel Xeon).", "r²SCAN+rVV10 force constants in VASP, 4 runs (96 to 103 atoms): 1,195 to 2,495 s each on 16 vCPUs (Intel Xeon).", "r²SCAN+rVV10 elastic constants in VASP, 6 runs (96 to 103 atoms): 1,264 to 3,203 s each on 16 vCPUs (AMD EPYC, Intel Xeon).", "HSE06 levels in VASP, 4 runs (96 to 103 atoms): 224 to 302 s each on 16 vCPUs (AMD EPYC, Intel Xeon).", "r²SCAN optical spectrum in VASP, 4 runs (96 to 103 atoms): 1,230 to 1,875 s each on 16 vCPUs (AMD EPYC)."]}